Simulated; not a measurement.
{"formula": "La2Pt3Zn5", "space_group": "Ibam", "property": "electric field gradients and quadrupole couplings", "method": {"name": "r²SCAN", "program": "dft", "known_error": "These runs use's own PAW data, which differ from the ground state's."}, "notes": ["The gradients are for atoms at rest. Vzz is the tensor's principal value of largest size. A coupling is the size of eQVzz/h, for the isotope's tabulated quadrupole moment Q (Stone, IAEA, INDC(NDS)-0833, 2021). A site's number counts its element's sites in the structure's order.", "Spin–orbit coupling is left out, which can move the gradients at and beside Pt. In our tests it moved some heavy elements' by next to nothing, and Bi's in Bi₂Se₃ by over half."], "caution": "Some of these results are doubtful; see the notes after them.", "structure": {"cell": {"a": 10.877, "b": 12.308, "c": 5.728}, "sites": [["La", "8j", 0.2273, 0.3679, 0], ["Pt", "4a", 0, 0, 0.25], ["Pt", "8j", 0.1184, 0.6411, 0], ["Zn", "4b", 0.5, 0, 0.25], ["Zn", "8g", 0, 0.2161, 0.25], ["Zn", "8j", 0.1527, 0.1035, 0]], "relaxed_in": "r²SCAN", "starting_structure": "a calculated one from the Alexandria database"}, "values": {"sites": {"La": {"Vzz_1e21_V_per_m2": 6.28, "asymmetry": 0.28, "isotope": "139La", "quadrupole_coupling_size_MHz": 31.3, "highest_NQR_line_MHz": 6.66}, "Pt1": {"Vzz_1e21_V_per_m2": 8.03, "asymmetry": 0.35, "Vzz_axis": "along b (towards a neighbouring Zn)"}, "Pt2": {"Vzz_1e21_V_per_m2": 22.9, "asymmetry": 0.61, "Vzz_axis": "along c"}, "Zn1": {"Vzz_1e21_V_per_m2": null}, "Zn2": {"Vzz_1e21_V_per_m2": 4.69, "asymmetry": 0.27, "isotope": "67Zn", "quadrupole_coupling_size_MHz": 13.8, "highest_NQR_line_MHz": 4.09}, "Zn3": {"Vzz_1e21_V_per_m2": -7.66, "asymmetry": 0.61, "isotope": "67Zn", "quadrupole_coupling_size_MHz": 22.6, "highest_NQR_line_MHz": 6.37}}}, "ground_state": {"method": "r²SCAN", "program": "dft", "energy_above_hull_meV_per_atom": 36, "magnetic_order": "none"}, "notes_on_the_results": {"notes": ["In 10²¹ V/m², Vzz comes out as +0.28 (asymmetry 0.48) at Zn1. That isn't given as a value, since it changes much with the k-points.", "At Pt1, a coarser mesh of k-points changes the gradient by 6%.", "By Löwdin's projections in the DFT code, Pt1's d orbitals hold 9.24 electrons, and dxy + dx²−y² − (dxz + dyz)/2 − dz² is −0.05, with z along the axis of Vzz; Pt2's d orbitals hold 9.22 electrons, and dxy + dx²−y² − (dxz + dyz)/2 − dz² is +0.02, with z along the axis of Vzz. These counts move charge from anions to cations, so they compare only between sites with like neighbours, and to about 0.03 electron. A positive imbalance makes Vzz more positive, but uneven p orbitals, which aren't counted, often outweigh it.", "The gradient at Pt1 and Pt2 is what is left of large parts that cancel.", "At La, Zn2 and Zn3, a coarser mesh of k-points may change the gradient by up to a quarter, or by 0.04 × 10²¹ V/m² where it is small.", "We haven't compared a gradient at Pt1 and Pt2 with measurement, so the known error doesn't cover it."]}, "run_times": {"this_property": ["r²SCAN single point with electric field gradients (20 atoms, 540 k-points): 4.4 min on 4 vCPUs (Intel Xeon).", "r²SCAN single point with electric field gradients on a coarser k-mesh as a check (20 atoms, 288 k-points): 55 s on 4 vCPUs (Intel Xeon).", "r²SCAN single point (20 atoms, 288 k-points): 71 s on 16 vCPUs (Intel Xeon).", "Together these used 40 vCPU-minutes."]}}